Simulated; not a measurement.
{"formula": "Zr2Cu2Zn15", "space_group": "R-3m", "property": "orbital make-up of the electronic states", "method": {"name": "r²SCAN, with Löwdin's projections of the states", "program": "our DFT code", "known_error": "In our tests on 61 crystals, our DFT code and VASP agreed within 0.05 eV on a centre and 1 point on a share nine times in ten, but another choice of orbitals often changes a share by 10 to 60% of itself, and typically moves a centre by 0.1 eV, or by 0.3 for an early metal's d and 0.7 for a metal's p."}, "notes": ["Our DFT code projects the states on free atoms' orbitals, made orthogonal by Löwdin's method, and our own script averages over energy, so counts and shares are approximate.", "A shell's centre is the mean energy of the middle 80% of its filled states, over all its element's atoms, and its marks are the means around their 10% and 90% points. Its count includes its share of the bonds, so a formally empty shell has one too.", "In our tests against measurement (in arXiv:1505.05245 and arXiv:2007.11150), r²SCAN put the d states of Zn and Cd 1.6 to 3.2 eV too high.", "Energies are from the Fermi level, and states are counted down to −12 eV, or −17 for Zr 4d and Zn 3d. A shell may have gaps between its marks, so its centre is a mean and needn't be a level. Weight in a distant band can pull a mark far out, and the centre too.", "Densities of states are of both spins, and are converged to about 5%, except beside narrow peaks and in dips. Those at the Fermi level are averaged over about 0.1 eV, so beside a steep edge they take in its tail."], "caution": "Some of these results are doubtful; see the notes after them.", "values": {"filled_shells": {"Zr 4d": {"electrons_per_atom": 3.8, "centre_eV": -1.83, "lower_mark_eV": -5.8, "upper_mark_eV": -0.3}, "Cu 3d": {"electrons_per_atom": 9.8, "centre_eV": -3.09, "lower_mark_eV": -3.9, "upper_mark_eV": -2.3}, "Zn 3d": {"electrons_per_atom": 10.0, "centre_eV": -7.85, "lower_mark_eV": -8.6, "upper_mark_eV": -7.2}}, "states_at_the_fermi_level_per_eV_per_atom": 0.26, "mean_states_per_eV_per_atom_in_ranges_from_the_fermi_level": {"−1.5 to 0 eV": 0.36, "−0.3 to 0 eV": 0.28, "0 to 0.3 eV": 0.23, "0 to 1.5 eV": 0.26}, "shares_at_the_fermi_level_percent": {"Zr 4d": 42, "Cu 3d": 3, "Zn 3d": 2, "the rest": 53}, "states_at_the_fermi_level_per_eV_per_atom_of_its_element": {"Zr 4d": 1.05, "Cu 3d": 0.067, "Zn 3d": 0.007}}, "structure": {"cell": {"a": 8.632, "c": 12.73}, "sites": [["Zr", "6c", 0, 0, 0.3341], ["Cu", "6c", 0, 0, 0.1015], ["Zn", "9d", 0.5, 0, 0.5], ["Zn", "18f", 0.2947, 0, 0], ["Zn", "18h", 0.1627, 0.8373, 0.4837]], "relaxed_in": "r²SCAN", "starting_structure": "a calculated one from the Alexandria database"}, "ground_state": {"method": "r²SCAN", "program": "our DFT code", "energy_above_hull_meV_per_atom": 21, "magnetic_order": "none"}, "notes_on_the_results": {"notes": ["Within 1.5 eV of the Fermi level the density of states, per eV and atom and averaged over about 0.1 eV, is highest (0.46) at −1.20 eV. Within 1.5 eV of the Fermi level it is lowest (0.21) at +0.55 eV.", "The rest of the states lies in shells that aren't named, such as most elements' outer s, or in no orbital, as between the atoms. At the Fermi level it is so large that the named shells are a poor description. Most metals' empty p shells aren't projected on, so their neighbours' counts and shares take in part of that weight."]}, "run_times": {"this_property": ["Our DFT code, r²SCAN single point with density of states (19 atoms, 6×6×6 k-mesh, 10×10×10 k-mesh for the density of states): 42 s on 16 vCPUs (AMD EPYC)."]}}